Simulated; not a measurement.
{"formula": "YRu3Si2", "space_group": "P6/mmm", "property": "electric field gradients and quadrupole couplings", "method": {"name": "r²SCAN", "program": "dft", "known_error": "In our tests on 74 crystals, none a known magnet or with a U, 83 quadrupole couplings lay typically 10% from the measured ones, but small ones can be far off, and in four salts with nearly degenerate d orbitals Fe's Mössbauer splittings were mostly 1.6 to 3 times too large."}, "notes": ["The gradients are for atoms at rest. Vzz is the tensor's principal value of largest size. A coupling is the size of eQVzz/h, for the isotope's tabulated quadrupole moment Q (Stone, IAEA, INDC(NDS)-0833, 2021).", "The gradients are those of the magnetic state, whose order, uneven filling of the orbitals or slight distortion can give a site a gradient or an asymmetry that the structure's symmetry forbids. Where it makes a site's atoms differ, the largest is given. An NQR line leaves out the hyperfine field of that order, which would split it."], "caution": "Some of these results are doubtful; see the notes after them.", "values": {"sites": {"Y": {"Vzz_1e21_V_per_m2": 2.21, "asymmetry": 0.0}, "Ru": {"Vzz_1e21_V_per_m2": 3.18, "asymmetry": 0.38, "Vzz_axis": "along c", "isotope": "101Ru", "quadrupole_coupling_size_MHz": 35.3, "highest_NQR_line_MHz": 10.3}, "Si": {"Vzz_1e21_V_per_m2": -3.7, "asymmetry": 0.0}}}, "structure": {"cell": {"a": 5.52, "c": 3.63}, "sites": [["Y", "1a", 0, 0, 0], ["Ru", "3g", 0.5, 0, 0.5], ["Si", "2c", "1/3", "2/3", 0]], "relaxed_in": "r²SCAN", "starting_structure": "a calculated one from the Materials Project"}, "ground_state": {"method": "r²SCAN", "program": "dft", "energy_above_hull_meV_per_atom": 113, "magnetic_order": "ferromagnetic", "kind_of_order_is_decided_in_this_method": false}, "notes_on_the_results": {"notes": ["By Löwdin's projections, Ru's d orbitals hold 7.50 electrons, and dxy + dx²−y² − (dxz + dyz)/2 − dz² is −0.21, with z along the axis of Vzz. These counts move charge from anions to cations, so they compare only between sites with like neighbours, and to about 0.03 electron. A positive imbalance makes Vzz more positive, but uneven p orbitals, which aren't counted, often outweigh it.", "At Y and Si, a coarser mesh of k-points may change the gradient by up to a quarter, or by 0.04 × 10²¹ V/m² where it is small.", "The remaining notes are on the crystal's structure and ground state.", "The magnetic order is undecided, since the lowest states are too close to rank with confidence. DFT often gives a metal weak moments that the real one lacks, so this one's may not be real.", "The ground state leaves out spin–orbit coupling, which is strong on Ru, and can change or remove the moments, and with them the order and any gap."]}, "run_times": {"this_property": ["r²SCAN single point with electric field gradients, 2 runs (6 atoms, spin-polarised): 15 s (2,592 k-points) and 24 s (5,175 k-points) on 16 vCPUs (AMD EPYC).", "r²SCAN single point (6 atoms, 1,134 k-points, spin-polarised): 37 s on 4 vCPUs (AMD EPYC).", "Together these used 13 vCPU-minutes."]}}